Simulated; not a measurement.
{"formula": "Ti3Ni2Pd2As4", "space_group": "Pm", "property": "plasma frequency and Fermi velocity", "method": {"name": "r²SCAN", "program": "The DFT code and BoltzTraP2 26.3.1", "known_error": "In our tests on 28 metals, its plasma frequencies missed the measured ones by 13% in the median and were mostly too high, most of all in the magnets Fe and FeSn, at 1.7 and 2.6 times the measured."}, "notes": ["BoltzTraP2 interpolated the bands from 900 irreducible k-points. The sums over the Fermi surface are at 300 K, without spin–orbit coupling. The plasma frequency is Drude's, unscreened. All electrons are taken to have one mean free path λ, which isn't calculated. Correlations that make electrons heavier are left out."], "caution": "Some of these results are doubtful; see the notes after them.", "structure": {"cell": {"a": 6.232, "b": 3.731, "c": 7.355, "beta": 91.59}, "sites": [["Ti", "1a", 0, 0, 0], ["Ti", "1a", 0.4977, 0, 0.1327], ["Ti", "1b", 0.5713, 0.5, 0.4969], ["Ni", "1a", 0.8957, 0, 0.3703], ["Ni", "1b", 0.1753, 0.5, 0.2573], ["Pd", "1a", 0.3966, 0, 0.7464], ["Pd", "1b", 0.6859, 0.5, 0.8749], ["As", "1a", 0.277, 0, 0.4265], ["As", "1a", 0.825, 0, 0.6772], ["As", "1b", 0.2708, 0.5, 0.9498], ["As", "1b", 0.7931, 0.5, 0.2021]], "relaxed_in": "r²SCAN", "starting_structure": "a calculated one from the Open Quantum Materials Database"}, "values": {"plasma_frequency_eV": 1.11, "rms_fermi_velocity_1e5_m_per_s": 2.0, "resistivity_times_mean_free_path_1e-16_ohm_m2": 85.7, "lowest_plasma_frequency_eV": 0.99, "highest_plasma_frequency_eV": 1.26, "resistivity_times_mean_free_path_along_best_axis_1e-16_ohm_m2": 69.0, "resistivity_times_mean_free_path_along_worst_axis_1e-16_ohm_m2": 114}, "ground_state": {"method": "r²SCAN", "program": "dft", "energy_above_hull_meV_per_atom": 12, "magnetic_order": "none"}, "notes_on_the_results": {"notes": ["The plasma frequency is 1.26 eV at 19° from [101], 1.07 along b and 0.99 at 9° from [10−1], with a root mean square of 1.11. On their own k-mesh, these sums have 0.18 states per eV and atom at the Fermi level.", "The resistivity times λ is 69.0 × 10⁻¹⁶ Ω m² at 17° from [101], 85.0 along b and 114 at 8° from [10−1], with a harmonic mean of 85.7.", "In this method it has few carriers, whose number rests on a slight overlap of the bands, so these figures are only rough.", "The remaining notes are on the crystal's structure and ground state.", "The crystal lies 12 meV per atom above another structure of this formula, one from OQMD in space group Pm too but with its atoms arranged differently."]}, "run_times": {"this_property": ["r²SCAN single point with band energies, 5 runs (11 atoms, 256 k-points): from 18 s (bands at 320 k-points) to 53 s (bands at 335 k-points) on 16 vCPUs, summing to 2.8 min.", "BoltzTraP2, band interpolation and Boltzmann transport, 3 runs (11 atoms): from 2 s (4 bands, 124 irreducible k-points) to 5 s (6 bands, 900 irreducible k-points) on 4 vCPUs (AMD EPYC), summing to 9 s.", "Together these used 46 vCPU-minutes."]}}